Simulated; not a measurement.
{"formula": "Pt6ZnGa", "space_group": "P4/mmm", "property": "Bader charges", "method": {"name": "r²SCAN, with Bader's analysis of the density", "program": "our DFT code", "known_error": "In our tests on over 100 crystals, our DFT code's and VASP's mean charges of an element differed by 0.01 e in the median, and by about 0.3 e at most, in perchlorates, where our DFT code's match a calculation with all the electrons."}, "notes": ["Sites are numbered by element in the order of the structure's list, and are given only where an element's atoms differ by 0.05 e or more.", "A Bader charge is not an oxidation state: in a salt it's usually smaller, and in an alloy it also counts how the atoms share the space.", "Our own script averages the atoms' charges, and gives any maximum of the density on a bond between two like atoms of a non-metal or metalloid to those atoms.", "Electrons between the atoms, as in an electride, count as an atom's unless the density has a maximum there.", "The values leave out spin–orbit coupling."], "structure": {"cell": {"a": 3.902, "c": 7.801}, "sites": [["Pt", "1a", 0, 0, 0], ["Pt", "1b", 0, 0, 0.5], ["Pt", "4i", 0, 0.5, 0.25], ["Zn", "1c", 0.5, 0.5, 0], ["Ga", "1d", 0.5, 0.5, 0.5]], "relaxed_in": "r²SCAN", "starting_structure": "a calculated one from the Alexandria database"}, "values": {"mean_charges_e": {"Pt": -0.3, "Zn": 0.81, "Ga": 1.0}, "charges_of_unlike_sites_e": {"Pt1": -0.27, "Pt2": -0.34, "Pt3": -0.3}, "mean_basin_volumes_Å3": {"Pt": 16.5, "Zn": 9.7, "Ga": 10.2}}, "ground_state": {"method": "r²SCAN", "program": "our DFT code", "energy_above_hull_meV_per_atom": 15, "magnetic_order": "none"}, "run_times": {"this_property": ["Our DFT code, r²SCAN single point with Bader charges (8 atoms, 810 k-points): 24 s on 4 vCPUs (AMD EPYC)."]}}